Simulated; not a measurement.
{"formula": "Er3GaS6", "space_group": "Cmc2_1", "property": "refractive index and optical absorption", "method": {"name": "r²SCAN by independent particles, moved to HSE06's gap, without excitons, local fields, phonons or spin–orbit coupling", "program": "our DFT code"}, "notes": ["The 4f electrons of Er are held in the core, so every transition from or to them is missing, and the real crystal can absorb light below these onsets.", "The onsets share the error of HSE06's gap. In our tests on six semiconductors with 4f electrons in the core, HSE06's gap was narrower than the measured one, mostly an edge of absorption, by 0.35 eV on average and by up to 0.6.", "Coordinates of k are in the reciprocal axes of the conventional cell.", "The remaining notes are on the crystal's structure and ground state.", "Er is calculated as trivalent, with its 4f electrons held in the core, so their moment and levels are left out. Its PAW file is pslibrary's, regenerated with an added f projector that was set by agreement with VASP.", "The gap in r²SCAN is usually too narrow, but the 4f levels that are left out, above all Pr's and Tb's, can really lie inside a wide gap, and make the real one narrower still."], "values": {"refractive_index_at_long_wavelengths": 2.43, "electronic_permittivity": 5.9, "refractive_index_at_589_nm": 2.55, "refractive_index_at_589_nm_by_polarisation": {"along a": 2.56, "along b": 2.51, "along c": 2.57}, "birefringence_at_long_wavelengths": 0.052, "birefringence_at_589_nm": 0.059, "abbe_number": 15, "onset_of_direct_absorption_at_1_per_μm_eV": 3.34, "onset_above_band_gap_eV": 0.24, "onset_of_direct_absorption_at_10_per_μm_eV": 3.94, "direct_absorption_at_589_nm_per_μm": 0, "efficiency_of_an_ideal_solar_cell_0.5_μm_thick_by_direct_absorption_percent": 2.1}, "structure": {"cell": {"a": 10.581, "b": 13.147, "c": 6.39}, "sites": [["Er", "4a", 0, 0.0975, 0], ["Er", "8b", 0.1849, 0.4006, 0.09], ["Ga", "4a", 0, 0.2987, 0.6259], ["S", "4a", 0, 0.2826, 0.2739], ["S", "4a", 0, 0.4596, 0.7726], ["S", "8b", 0.1659, 0.232, 0.8067], ["S", "8b", 0.1628, 0.0311, 0.2936]], "relaxed_in": "r²SCAN", "starting_structure": "a measured one from the Crystallography Open Database"}, "ground_state": {"method": "r²SCAN", "program": "our DFT code", "energy_above_hull_meV_per_atom": 0, "magnetic_order_without_4f_moments": "none"}, "notes_on_the_results": {"notes": ["Every transition is moved up by 0.57 eV, which makes the least direct gap 3.10 eV, as in HSE06. That is also its band gap, to within 0.02 eV.", "The transition across r²SCAN's least direct gap, at the zone-boundary point k = (0, 1, 0), is forbidden or nearly so: its Kane energy 2|p|²/m is under 0.01 eV. The first transition at that point whose mean Kane energy is 1 eV or more lies 0.61 eV higher.", "Some polarisation reaches 1 per μm at 3.27 eV, and at 3.40 eV all of them do, a spread of 0.13 eV. By axis, it is first reached at 3.27 eV along a, 3.40 eV along b and 3.38 eV along c.", "Up to 10 eV, the mean ε₂, smoothed, has a peak of 10 at 6.5 eV.", "Sunlight (AM1.5G) offers 1.4 mA/cm² above the band gap of 3.09 eV, of which a film 500 nm thick on a mirror, with no reflection at its front, absorbs 0.8. With only the radiative loss of a perfect absorber with that gap, a film's efficiency would be 2.1%."], "on_the_method": {"known_error": "We have no test with 4f electrons held in the core, and in our tests on 54 other crystals with direct gaps over 1.2 eV, it missed the refractive index measured below the gap by 3% on average."}}, "run_times": {"this_property": ["Our DFT code, HSE06 single point with band energies (20 atoms, 36 k-points, bands at 6 k-points): 7.2 min on 16 vCPUs (AMD EPYC).", "Our DFT code, r²SCAN single point with independent-particle optics, 2 runs (20 atoms, 48 k-points): 50 s (1 k-point for the optics, 68 empty bands) and 29 min (114 empty bands) on 4 vCPUs.", "Together these used 3.9 vCPU-hours."]}}